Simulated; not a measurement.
{"formula": "K5SnAs3", "space_group": "P2_1/c", "property": "electric field gradients and quadrupole couplings", "method": {"name": "r²SCAN+rVV10", "program": "dft", "known_error": "In our tests on 74 crystals, 83 quadrupole couplings of various elements lay typically 10% from the measured ones, and within 25% four times in five, though small ones can be far off."}, "notes": ["The gradients are for atoms at rest. Vzz is the tensor's principal value of largest size. A coupling is the size of eQVzz/h, for the isotope's tabulated quadrupole moment Q (Stone, IAEA, INDC(NDS)-0833, 2021). A site's number counts its element's sites in the structure's order.", "Spin–orbit coupling is left out, which can move the gradients at and beside Sn. In our tests it moved some heavy elements' by next to nothing, and Bi's in Bi₂Se₃ by over half."], "caution": "Some of these results are doubtful; see the notes after them.", "structure": {"cell": {"a": 9.202, "b": 8.192, "c": 17.691, "beta": 121.12}, "sites": [["K", "4e", 0.0021, 0.1779, 0.4211], ["K", "4e", 0.0646, 0.5065, 0.7598], ["K", "4e", 0.2843, 0.0024, 0.0914], ["K", "4e", 0.3192, 0.1675, 0.741], ["K", "4e", 0.4112, 0.5156, 0.076], ["Sn", "4e", 0.3377, 0.6403, 0.4135], ["As", "4e", 0.0769, 0.744, 0.92], ["As", "4e", 0.3484, 0.7288, 0.2735], ["As", "4e", 0.3582, 0.1891, 0.9359]], "relaxed_in": "r²SCAN+rVV10", "starting_structure": "a measured one from the Crystallography Open Database"}, "values": {"sites": {"K1": {"Vzz_1e21_V_per_m2": 1.12, "asymmetry": 0.75, "isotope": "39K", "quadrupole_coupling_size_MHz": 1.63, "highest_NQR_line_MHz": 0.887}, "K2": {"Vzz_1e21_V_per_m2": 2.98, "asymmetry": 0.92, "isotope": "39K", "quadrupole_coupling_size_MHz": 4.34, "highest_NQR_line_MHz": 2.46}, "K3": {"Vzz_1e21_V_per_m2": 2.12, "asymmetry": 1.0, "isotope": "39K", "quadrupole_coupling_size_MHz": 3.1, "highest_NQR_line_MHz": 1.79}, "K4": {"Vzz_1e21_V_per_m2": 1.01, "asymmetry": 0.66, "isotope": "39K", "quadrupole_coupling_size_MHz": 1.47, "highest_NQR_line_MHz": 0.787}, "K5": {"Vzz_1e21_V_per_m2": -3.52, "asymmetry": 0.64, "isotope": "39K", "quadrupole_coupling_size_MHz": 5.13, "highest_NQR_line_MHz": 2.73}, "Sn": {"Vzz_1e21_V_per_m2": -6.63, "asymmetry": 0.81}, "As1": {"Vzz_1e21_V_per_m2": 23.4, "asymmetry": 0.31, "Vzz_axis": "towards a neighbouring Sn", "isotope": "75As", "quadrupole_coupling_size_MHz": 176, "highest_NQR_line_MHz": 89.2}, "As2": {"Vzz_1e21_V_per_m2": 23.6, "asymmetry": 0.13, "Vzz_axis": "towards a neighbouring Sn", "isotope": "75As", "quadrupole_coupling_size_MHz": 178, "highest_NQR_line_MHz": 89.1}, "As3": {"Vzz_1e21_V_per_m2": -21.4, "asymmetry": 0.55, "Vzz_axis": "at 88° to its shortest bond (to Sn)", "isotope": "75As", "quadrupole_coupling_size_MHz": 161, "highest_NQR_line_MHz": 84.3}}}, "ground_state": {"method": "r²SCAN+rVV10", "program": "dft", "energy_above_hull_meV_per_atom": 0, "magnetic_order": "none"}, "notes_on_the_results": {"notes": ["By Löwdin's projections, As1's p orbital along the axis of Vzz holds 1.15 electrons, and the two across it 1.67 each on average; As2's p orbital along the axis of Vzz holds 1.15 electrons, and the two across it 1.66 each on average; As3's p orbital along the axis of Vzz holds 1.72 electrons, and the two across it 1.26 each on average. These counts move charge from anions to cations, so they compare only between sites with like neighbours, and to about 0.03 electron. In our tests such counts followed large changes of a gradient, but not always those of about 10%.", "Where the asymmetry is near 1, Vzz's sign and axis say little.", "The remaining notes are on the crystal's structure and ground state.", "At its size, the gap in r²SCAN+rVV10 is typically 20 to 40% too narrow, by our tests, and can be under half the real one."]}, "run_times": {"this_property": ["r²SCAN+rVV10 single point with electric field gradients (36 atoms, 36 k-points): 40 s on 16 vCPUs (AMD EPYC).", "r²SCAN+rVV10 single point (36 atoms, 36 k-points): 51 s on 16 vCPUs (AMD EPYC).", "Together these used 24 vCPU-minutes."]}}